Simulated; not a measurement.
{"formula": "DyVO3", "space_group": "Pnma", "property": "lattice thermal conductivity", "of": {"temperature_K": 300}, "method": {"name": "the phonons' Boltzmann equation with three-phonon, four-phonon and isotope scattering but none by spins, and wave-like tunnelling between branches, on forces from r²SCAN+U", "program": "Our DFT code, phono3py 4.13 and FourPhonon 1.3, with our own scripts for the force constants", "known_error": "Our test against measurement left out runs that failed such a check."}, "notes": ["The crystal is taken as perfectly ordered, and any mixing of its elements on one kind of site, as in a solid solution, would usually lower the conductivity, and greatly if their masses differ widely.", "The forces are those of the ferromagnetic state that was calculated, at 0 K. Heat that the spins carry is left out, and so is their scattering of phonons. That scattering would lower the lattice's part, above all where the spins are disordered. In our test at 300 K, MnF₂, MnO and MnTe, and NiO and Fe₂O₃ with a U, came out at 0.7 to 1.4 times their measured conductivities, but Cr₂O₃ at 3.4 times.", "The 4f levels of Dy, which scatter phonons and hold heat in a real crystal, are left out.", "Wavevectors q are in the reciprocal axes of the conventional cell.", "Our tests of these vibrations against measurement had no crystal with a partly filled 4f shell in the core.", "The remaining notes are on the crystal's structure and ground state.", "Dy is calculated as trivalent, with its 4f electrons held in the core, so their moment and levels are left out. Its PAW file is pslibrary's, regenerated with an added f projector that was set by agreement with VASP.", "In our tests on oxides, the gap in r²SCAN with a U missed measured ones by 0.5 eV on average, and was about as often too wide as too narrow.", "r²SCAN+U can choose the wrong magnetic order, or give one to a crystal that really has none."], "caution": "Some of these results are doubtful; see the notes after them.", "structure": {"cell": {"a": 5.682, "b": 7.523, "c": 5.259}, "sites": [["Dy", "4c", 0.072, 0.25, 0.48], ["V", "4a", 0, 0, 0], ["O", "4c", 0.4565, 0.25, 0.6148], ["O", "8d", 0.189, 0.5569, 0.6948]], "relaxed_in": "r²SCAN+U (U = 1 eV on V)", "starting_structure": "a calculated one from the Materials Project"}, "values": {"conductivity_W_per_m_K": null}, "ground_state": {"method": "r²SCAN+U", "program": "our DFT code", "energy_above_hull_meV_per_atom": 0, "magnetic_order_without_4f_moments": "ferromagnetic"}, "notes_on_the_results": {"notes": ["Those differ slightly, which adds to the error of any difference between the runs, and can by itself fail a check.", "The conductivity isn't settled, since the fitted force constants miss the cubic forces by 35.5%, where the limit is 25%. That is a failure of the fit, which in a magnet or a metal can come of the electrons changing their state as the atoms move.", "The solution itself came to 7.70 W/(m K), as a mean over directions. That and the figures below may be far off, and count as no values. The force constants were fitted to the forces in 70 randomly displaced supercells, with Born charges found by perturbation theory in our DFT code with PBEsol+U, on the crystal as relaxed in that, with a U of 2.4 eV on V.", "By direction, the solution came to 7.52 W/(m K) along a, 8.59 along b and 6.98 along c.", "The heat capacity is 2.87 MJ/(m³ K). In displacements as large as classical thermal motion's, the cubic forces are 15% of the harmonic ones. The strongest bonds set that figure, which says little of a loosely held atom. Over all the modes, most of which carry little heat, the phonons' widths are on average 1.6% of their frequencies. Four-phonon collisions make 3% of the scattering of those that carry the heat.", "Half of the heat is carried by phonons below 65 cm⁻¹, and nine tenths below 259, in a spectrum that reaches 665. Half is carried by free paths of over 60 nm, in modes that hold 0.54% of the heat capacity. Half is carried by phonons that are faster than 2.9 km/s, and half by those that live longer than 20 ps. These medians follow whichever modes still carry the heat, so more scattering can raise them.", "By frequency, in steps of 50 cm⁻¹ from zero, the shares of the heat are 28, 49, 6, 1, 5, 5 and 2%, with 4% above 350. By branch, counted from the lowest at each wavevector, the first 6 carry 20, 24, 31, 2, 1 and 1%, and the other 54 together 22%.", "These are the 8 modes with the largest shares of the heat on this mesh of 315 wavevectors, each with its number of equivalent wavevectors, its frequency, speed and lifetime, and their joint share: branch 3 at q = (0, 0, 1/9), ×2, 42 cm⁻¹, 5.7 km/s, 68 ps, 5.3%; branch 3 at q = (1/7, 0, 0), ×2, 51 cm⁻¹, 5.7 km/s, 50 ps, 5.0%; branch 3 at q = (1/7, 1/5, 0), ×4, 78 cm⁻¹, 5.4 km/s, 28 ps, 4.2%; branch 3 at q = (0, 1/5, 0), ×2, 55 cm⁻¹, 5.7 km/s, 35 ps, 3.7%; branch 3 at q = (0, 1/5, 1/9), ×4, 68 cm⁻¹, 5.3 km/s, 25 ps, 3.6%; branch 3 at q = (1/7, 1/5, 1/9), ×8, 84 cm⁻¹, 4.7 km/s, 15 ps, 2.9%; branch 3 at q = (1/7, 0, 1/9), ×4, 65 cm⁻¹, 5.4 km/s, 20 ps, 2.9%; branch 1 at q = (1/7, 0, 1/9), ×4, 34 cm⁻¹, 2.9 km/s, 60 ps, 2.5%. The modes nearest Γ also stand for the longer waves that the mesh misses, so their shares, and those of the lowest frequencies, depend on the mesh.", "It would be 3% higher without four-phonon scattering, 1% higher with one isotope of each element, and the same by relaxation times, which treat every collision as resisting the flow. Tunnelling between modes gives 5% of it, or 0.37 W/(m K), which is left out of the shares of the heat above. Our own correction for the longest sound waves, which phono3py's mesh samples poorly, gives 17% of the conductivity. In grains of 100 nm, whose walls scatter every phonon, it is 4.70 W/(m K), or 61% as much. That includes 0.37 W/(m K) of tunnelling, which was calculated again with the walls' scattering added to the modes' widths. Of the heat in those grains, tunnelling aside, half is carried below 79 cm⁻¹ and nine tenths below 302, and the lowest three branches carry 60%. With tunnelling, the conductivity within such a grain is 4.44 W/(m K) along a, 5.38 along b and 4.29 along c. Tunnelling isn't calculated again for the mean values without four-phonon scattering and with one isotope of each element, but is held at 0.37 W/(m K).", "By the fitted force constants, the lowest optical mode at Γ is 92 cm⁻¹, moving the atoms mostly along b, with 90% of its kinetic energy on Dy; and the lowest mode of the waves that double the cell, at q = (0, 1/2, 0), is 66 cm⁻¹, moving the atoms mostly along c, with 73% of its kinetic energy on Dy, 14% on O and 13% on V. A mode can be low because its atoms are heavy, so these shares needn't show which atom is held most loosely.", "A separate calculation of its harmonic spectrum, by frozen waves, found no imaginary mode at its own wavevectors."]}, "run_times": {"this_property": ["Drawing of randomly displaced supercells: 2 s on 4 vCPUs (AMD EPYC).", "Our DFT code, r²SCAN+U single point, 71 runs (spin-polarised): from 51 s (60 atoms, 12 k-points) to 8.4 min (100 atoms, 12 k-points) on 16 vCPUs (AMD EPYC), summing to 4.1 h.", "Our DFT code, r²SCAN+U single point, with its SCF unconverged, 3 runs (100 atoms, spin-polarised): from 15 min (8 k-points) to 22 min (12 k-points) on 16 vCPUs (AMD EPYC), summing to 56 min.", "Our DFT code, r²SCAN+U single point, 3 runs (100 atoms, spin-polarised): from 37 min (12 k-points) to 44 min (8 k-points) on 32 vCPUs (AMD EPYC), summing to 2.0 h.", "Our DFT code, PBEsol+U single point, 5 runs (20 atoms, spin-polarised): from 9 s (24 k-points, light settings) to 1.8 min (180 k-points) on 4 vCPUs, summing to 3.2 min.", "Our DFT code, PBEsol+U single point (20 atoms, 192 k-points, spin-polarised): 16 s on 16 vCPUs (AMD EPYC).", "Our DFT code, PBEsol+U search for the lowest filling of the orbitals, 2 runs (20 atoms, 18 k-points, spin-polarised, light settings): 15 to 77 s each on 4 vCPUs.", "Our DFT code, PBEsol+U relaxation (20 atoms, 90 k-points, spin-polarised, 5 steps): 52 s on 16 vCPUs (AMD EPYC).", "Our DFT code, PBEsol+U single point with band energies, 3 runs (20 atoms, 180 k-points, spin-polarised): from 17 s (bands at 14 k-points) to 35 s (bands at 128 k-points) on 16 vCPUs (AMD EPYC), summing to 74 s.", "Our DFT code, PBEsol+U DFPT permittivity and Born charges with their ground state (20 atoms, 96 k-points, 384-point k-mesh for the field's response in a reduced basis, spin-polarised): 4.8 min on 16 vCPUs (AMD EPYC).", "phono3py and FourPhonon, phonon Boltzmann transport with three-phonon scattering and randomly sampled four-phonon processes, after a fit of force constants to given forces (20 atoms, 315 three-phonon q-points): 4.7 min on 16 vCPUs (AMD EPYC).", "Together these used 149 vCPU-hours."]}}